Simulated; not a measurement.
{"formula": "La6Sn2TeSe3", "space_group": "C2/m", "property": "Bader charges", "method": {"name": "r²SCAN+rVV10, with Bader's analysis of the density", "program": "our DFT code", "known_error": "In our tests on over 100 crystals, our DFT code's and VASP's mean charges of an element differed by 0.01 e in the median, and by about 0.3 e at most, in perchlorates, where our DFT code's match a calculation with all the electrons."}, "notes": ["A Bader charge is not an oxidation state: in a salt it's usually smaller, and in an alloy it also counts how the atoms share the space.", "Our own script averages the atoms' charges, and gives any maximum of the density on a bond between two like atoms of a non-metal or metalloid to those atoms.", "Electrons between the atoms, as in an electride, count as an atom's unless the density has a maximum there.", "The values leave out spin–orbit coupling."], "structure": {"cell": {"a": 19.431, "b": 4.489, "c": 8.914, "beta": 102.59}, "sites": [["La", "4i", 0.1655, 0, 0.5869], ["La", "4i", 0.1708, 0, 0.0827], ["La", "4i", 0.4995, 0, 0.2624], ["Sn", "4i", 0.3346, 0, 0.6691], ["Te", "2a", 0, 0, 0], ["Se", "2c", 0, 0, 0.5], ["Se", "4i", 0.3347, 0, 0.1655]], "relaxed_in": "r²SCAN+rVV10", "starting_structure": "a calculated one from the Alexandria database"}, "values": {"mean_charges_e": {"La": 1.54, "Sn": -1.77, "Te": -1.38, "Se": -1.45}, "mean_basin_volumes_Å3": {"La": 24.4, "Sn": 43.1, "Te": 41.8, "Se": 34.9}}, "ground_state": {"method": "r²SCAN+rVV10", "program": "our DFT code", "energy_above_hull_meV_per_atom": 23, "magnetic_order": "none"}, "run_times": {"this_property": ["Our DFT code, r²SCAN+rVV10 single point with Bader charges (12 atoms, 270 k-points): 38 s on 16 vCPUs (AMD EPYC)."]}}